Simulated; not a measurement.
{"formula": "Ta2Al4C5", "space_group": "R-3m", "property": "Bader charges", "method": {"name": "r²SCAN, with Bader's analysis of the density", "program": "our DFT code", "known_error": "In our tests on over 100 crystals, our DFT code's and VASP's mean charges of an element differed by 0.01 e in the median, and by about 0.3 e at most, in perchlorates, where our DFT code's match a calculation with all the electrons."}, "notes": ["Sites are numbered by element in the order of the structure's list, and are given only where an element's atoms differ by 0.05 e or more.", "A Bader charge is not an oxidation state: in a salt it's usually smaller, and in an alloy it also counts how the atoms share the space.", "Our own script averages the atoms' charges, and gives any maximum of the density on a bond between two like atoms of a non-metal or metalloid to those atoms.", "Electrons between the atoms, as in an electride, count as an atom's unless the density has a maximum there.", "The values leave out spin–orbit coupling."], "structure": {"cell": {"a": 3.262, "c": 40.14}, "sites": [["Ta", "6c", 0, 0, 0.3631], ["Al", "6c", 0, 0, 0.0873], ["Al", "6c", 0, 0, 0.1897], ["C", "3a", 0, 0, 0], ["C", "6c", 0, 0, 0.1351], ["C", "6c", 0, 0, 0.269]], "relaxed_in": "r²SCAN", "starting_structure": "a calculated one from the Alexandria database"}, "values": {"mean_charges_e": {"Ta": 1.97, "Al": 2.39, "C": -2.7}, "charges_of_unlike_sites_e": {"C1": -2.04, "C2": -3.14, "C3": -2.59}, "mean_basin_volumes_Å3": {"Ta": 11.2, "Al": 4.1, "C": 16.9}}, "ground_state": {"method": "r²SCAN", "program": "our DFT code", "energy_above_hull_meV_per_atom": 44, "magnetic_order": "none"}, "run_times": {"this_property": ["Our DFT code, r²SCAN single point with Bader charges (11 atoms, 675 k-points): 18 s on 4 vCPUs (AMD EPYC)."]}}